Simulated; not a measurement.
{"formula": "CaNiPdAs2", "space_group": "I-4m2", "property": "optical response and colour of a metal", "method": {"name": "r²SCAN", "program": "dft", "known_error": "In our tests on 21 metals, its reflectance near 633 nm missed the measured one by 4 percentage points in the median, but by 19 to 28 in copper, TiN and AuAl₂, and in an earlier test by 38 in VN."}, "notes": ["The spectrum is that of independent particles, without local fields or spin–orbit coupling. The free electrons' damping isn't calculated, but taken as 0.1 eV. The transitions between bands are smeared by 0.1 eV, and their lifetimes, which would smooth peaks and dips, are left out.", "A reflectance is a flat surface's at normal incidence, and the colour is that of its mirror reflection in daylight. They and ε are means over polarisations. The film is free-standing and has that mean ε, and the sunlight is AM1.5G. The sphere is far smaller than the wavelength, and a value for a range is a mean over photon energy. The dip is the lowest clear local minimum from 390 to 750 nm, and its place is only rough.", "The lowest plasmon is taken as the first energy at which ε₁ rises through zero with an ε₂ under 2, or under 5 if that zero is sharp. The strongest peak of energy loss can lie far higher. Over 8 eV ε₁ often grazes zero, so the plasmon can be many eV wide, and another zero could have counted. Its energy hasn't been tested against measurement."], "structure": {"cell": {"a": 4.185, "c": 10.109}, "sites": [["Ca", "2a", 0, 0, 0], ["Ni", "2c", 0, 0.5, 0.25], ["Pd", "2d", 0, 0.5, 0.75], ["As", "4e", 0, 0, 0.3756]], "relaxed_in": "r²SCAN", "starting_structure": "a calculated one from the Open Quantum Materials Database"}, "values": {"unscreened_plasma_energy_of_free_electrons_eV": 4.58, "least_unscreened_plasma_energy_over_polarisations_eV": 4.16, "polarisation_of_plasmon_and_onset": "along c", "lowest_plasmon_eV": 14.51, "interband_onset_eV": null, "reflectance_percent": {"450 nm": 47, "550 nm": 43, "633 nm": 46, "650 nm": 46}, "permittivity_at_633_nm": {"ε1": 1.7, "ε2": 10}, "dip_in_reflectance": {"wavelength_nm": 550, "reflectance_percent": 43}, "interband_ε2": {"0.5 eV": 45, "0.75 eV": 23, "1 eV": 14, "1.25 eV": 12, "1.5 eV": 17, "2 eV": 10, "3 eV": 8.9, "5 eV": 6.1}, "colour_CIELAB": {"L*": 73, "a*": 1, "b*": -1, "C*": 1}, "sunlight_absorbed_by_an_opaque_piece_percent": 48, "daylight_through_a_10_nm_film_percent": 36, "width_of_hyperbolic_range_eV": 0.0, "absorption_of_a_small_sphere_in_water_um2_per_um3": {"400 to 700 nm": 21, "700 to 1350 nm": 8.5}, "mean_interband_ε2_from_800_to_2500_nm": 20}, "ground_state": {"method": "r²SCAN", "program": "dft", "energy_above_hull_meV_per_atom": 54, "magnetic_order": "none"}, "notes_on_the_results": {"notes": ["The free electrons' plasma energy is 4.58 eV (4.2 across c and 5.3 along c). The plasmon is given for light polarised along c, where the crystal conducts best. That polarisation's ε₁ first rises through zero at 3.08 eV, but with an ε₂ of 5.0 that is too damped to count as a plasmon. The lowest zero that is sharp, or has little loss, is the plasmon at 14.51 eV.", "Up to 8 eV, the mean ε₂ of the transitions between bands has local peaks of 17 at 1.5 eV and 13 at 2.4 eV. For light polarised along c, the ε₂ of the transitions between bands is already over 1 at 0.3 eV, the lowest energy that is looked at, so no onset is given. A clear window, in which it stays under 1 just above the plasmon, is looked for only where the plasmon lies under 5 eV.", "At 633 nm, by axis, ε is 6.7 + 10i across c and −8.2 + 9.7i along c. Depending on the polarisation, it reflects 36% across c and 64% along c, a contrast of 28 points.", "The absorption of a small sphere of it in water has no strong, clear peak between 0.5 and 5 eV, but rises to 46 μm² per μm³ by 5 eV. The sphere's plasmon needs ε₁ near −3.5 and a small ε₂.", "From 1.21 eV to 3.08 eV, ε₁ is negative for one polarisation and positive for another, and that is the widest of several such stretches. But to count as hyperbolic it has to be larger in size than ε₂ in both, and no such range is 0.05 eV wide. Within that stretch it comes nearest at 1.96 eV, where ε is 6.7 + 10i across c and −8.2 + 9.7i along c."]}, "run_times": {"this_property": ["r²SCAN single point with independent-particle optics (5 atoms, 864 k-points, 81 bands, k·p interpolation between the k-points): 83 s on 4 vCPUs (AMD EPYC)."]}}